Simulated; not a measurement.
{"formula": "NaAlO2", "space_group": "Pna2_1", "property": "Seebeck coefficient against doping and temperature", "of": {"carriers": "holes"}, "method": {"name": "Boltzmann equation at a constant relaxation time, on r²SCAN's bands with spin–orbit coupling", "program": "The DFT code and BoltzTraP2 26.3.1", "known_error": "In our only tests with gaps over 1 eV in r²SCAN, on three oxides and TiCoSb, whose gaps reach 2.2 eV, it fell short of all 14 measured coefficients, typically by a third."}, "notes": ["BoltzTraP2 interpolated the bands from 187 k-points that symmetry leaves distinct, and misses further points near the edges by about 1 meV.", "Each mass is that of one parabolic band with as many holes and the same conductivity or Seebeck coefficient.", "The values without an axis are for grains of all orientations side by side.", "While one sign of carrier conducts, the coefficient depends on how the relaxation time changes with energy, and not on its length. The second set of values has scattering in proportion to the density of states, which in doped crystals missed measurements by more, nearly always falling short, and sometimes had the wrong sign.", "Doping only moves the Fermi level in the static crystal's bands, which is crude at 10²¹ per cm³. Phonon drag and polarons are left out, and whether the crystal can be so doped or so heated isn't calculated.", "The remaining notes are on the crystal's structure and ground state.", "The gap in r²SCAN is typically 20 to 30% too narrow, by our tests."], "caution": "Some of these results are doubtful; see the notes after them.", "values": {"net_doping_per_cm3": [1e+18, 1e+19, 1e+20, 1e+21], "seebeck_coefficient_microvolt_per_K": {"300 K": [769, 571, 374, 184], "600 K": [833, 634, 436, 238], "900 K": [863, 665, 467, 268]}, "seebeck_coefficient_with_scattering_by_density_of_states_microvolt_per_K": {"300 K": [709, 511, 316, 140], "600 K": [802, 603, 405, 212], "900 K": [842, 644, 446, 249]}, "seebeck_coefficient_by_axis_microvolt_per_K": {"a": {"300 K": [784, 586, 389, 200], "600 K": [845, 646, 448, 250], "900 K": [876, 678, 479, 281]}, "b": {"300 K": [764, 566, 368, 178], "600 K": [829, 630, 432, 235], "900 K": [862, 664, 465, 267]}, "c": {"300 K": [766, 568, 371, 180], "600 K": [828, 630, 432, 234], "900 K": [855, 657, 458, 259]}}, "conductivity_over_relaxation_time_1e18_per_ohm_m_s": {"300 K": [0.006, 0.06, 0.6, 5.6], "600 K": [0.0045, 0.045, 0.45, 4.3], "900 K": [0.0035, 0.035, 0.35, 3.4]}, "conductivity_over_relaxation_time_by_axis_1e18_per_ohm_m_s": {"a": {"300 K": [0.004, 0.04, 0.4, 3.9], "600 K": [0.0034, 0.034, 0.33, 3.3], "900 K": [0.0028, 0.028, 0.28, 2.7]}, "b": {"300 K": [0.0076, 0.076, 0.75, 6.9], "600 K": [0.0054, 0.054, 0.54, 5.1], "900 K": [0.0042, 0.042, 0.42, 4.1]}, "c": {"300 K": [0.0064, 0.064, 0.64, 5.9], "600 K": [0.0047, 0.047, 0.47, 4.4], "900 K": [0.0036, 0.036, 0.36, 3.4]}}, "fermi_level_below_the_valence_band_top_eV": {"300 K": [-0.17, -0.11, -0.05, 0.02], "600 K": [-0.4, -0.28, -0.16, -0.03], "900 K": [-0.64, -0.46, -0.28, -0.1]}, "conductivity_mass_in_electron_masses": {"300 K": [4.7, 4.7, 4.7, 5.1], "600 K": [6.3, 6.3, 6.3, 6.6], "900 K": [7.9, 7.9, 8.0, 8.3]}, "seebeck_mass_in_electron_masses": {"300 K": [8.5, 8.5, 8.5, 8.3], "600 K": [6.9, 6.9, 6.9, 6.6], "900 K": [5.8, 5.8, 5.8, 5.7]}, "highest_power_factor_over_relaxation_time_1e10_W_per_m_K2_s": {"300 K": 19, "600 K": 24, "900 K": 24}, "doping_at_that_power_factor_per_cm3": {"300 K": 1e+21, "600 K": 1e+21, "900 K": 1e+21}, "seebeck_coefficient_at_that_power_factor_microvolt_per_K": {"300 K": 184, "600 K": 238, "900 K": 268}, "gap_of_these_bands_eV": 4.63}, "structure": {"cell": {"a": 5.388, "b": 7.007, "c": 5.202}, "sites": [["Na", "4a", 0.0674, 0.1227, 0], ["Al", "4a", 0.0621, 0.6259, 0.0174], ["O", "4a", 0.0333, 0.5785, 0.3487], ["O", "4a", 0.1229, 0.1728, 0.4454]], "relaxed_in": "r²SCAN", "starting_structure": "a calculated one from the Materials Project"}, "ground_state": {"method": "r²SCAN", "program": "dft", "energy_above_hull_meV_per_atom": 0, "magnetic_order": "none"}, "notes_on_the_results": {"notes": ["The bands have a gap of 4.63 eV, against a gap of 4.63 eV without spin–orbit coupling.", "Within 0.3 eV of their top, the valence bands have maxima at the zone-boundary point k = (0, 0.5, 0.5) (one valley, shared by 2 bands), at the zone-boundary point k = (0.5, 0, 0.5) (one valley, shared by 2 bands, 0.22 eV lower) and at Γ (one valley, in one spin–orbit branch, 0.25 eV lower). Here k is in the reciprocal axes of the conventional cell. Valleys with a barrier of under 15 meV between them count as one. Where the coupling parts the spins, a valley that is named for a point may lie beside it.", "The highest power factor is sought among the dopings of 10¹⁷ to 10²¹ per cm³ that give the coefficient the carriers' own sign, and leave the Fermi level within 0.5 eV of the gap. At 300, 600 and 900 K it is still rising at one of those limits."]}, "run_times": {"this_property": ["r²SCAN+SOC single point with band energies, 3 runs (16 atoms, 54 k-points): from 12 s (bands at 29 k-points) to 39 s (bands at 153 k-points) on 16 vCPUs (AMD EPYC), summing to 67 s.", "BoltzTraP2, band interpolation and Boltzmann transport (16 atoms, 22 bands, 187 irreducible k-points): 8 s on 4 vCPUs (Intel Xeon).", "BoltzTraP2, band interpolation and search for valleys (16 atoms, 22 bands, 187 irreducible k-points): 3 s on 4 vCPUs (Intel Xeon).", "Together these used 19 vCPU-minutes."]}}